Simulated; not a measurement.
{"formula": "Ge4Te3Se", "space_group": "P2/c", "property": "Seebeck coefficient against doping and temperature", "of": {"carriers": "holes"}, "method": {"name": "Boltzmann equation at a constant relaxation time, on r²SCAN's bands with spin–orbit coupling and without rVV10", "program": "The DFT code and BoltzTraP2 26.3.1", "known_error": "In our tests on 18 doped crystals with gaps under 1 eV in r²SCAN, it missed 76 measured coefficients by 24 μV/K in the median, and nine in ten by under 100."}, "notes": ["BoltzTraP2 interpolated the bands from 795 k-points that symmetry leaves distinct, and misses further points near the edges by about 14 meV.", "The undoped values hang on the gap, and the coefficient above all on the assumption that electrons and holes have the same relaxation time. At 300 K they hold only for a perfect crystal, since a real one's defects can outnumber so few carriers.", "Each mass is that of one parabolic band with as many holes and the same conductivity or Seebeck coefficient. Those are of the holes alone, and count the undoped crystal's own among them.", "The values without an axis are for grains of all orientations side by side. In so low a symmetry the axes are the conductivity's principal ones, which are found anew at each doping and temperature.", "While one sign of carrier conducts, the coefficient depends on how the relaxation time changes with energy, and not on its length. The second set of values has scattering in proportion to the density of states, which in doped crystals missed measurements by more, nearly always falling short, and sometimes had the wrong sign.", "Doping only moves the Fermi level in the static crystal's bands, which is crude at 10²¹ per cm³. Phonon drag and polarons are left out, and whether the crystal can be so doped or so heated isn't calculated."], "caution": "Some of these results are doubtful; see the notes after them.", "structure": {"cell": {"a": 7.178, "b": 8.523, "c": 7.197, "beta": 109.95}, "sites": [["Ge", "4g", 0.2473, 0.1483, 0.4917], ["Ge", "4g", 0.2679, 0.3413, 0.0157], ["Te", "2e", 0, 0.3722, 0.25], ["Te", "2e", 0, 0.8774, 0.25], ["Te", "2f", 0.5, 0.6231, 0.25], ["Se", "2f", 0.5, 0.1377, 0.25]], "relaxed_in": "r²SCAN+rVV10", "starting_structure": "a calculated one from the Alexandria database"}, "values": {"seebeck_coefficient_microvolt_per_K": null}, "ground_state": {"method": "r²SCAN+rVV10", "program": "dft", "energy_above_hull_meV_per_atom": 60, "magnetic_order": "none"}, "notes_on_the_results": {"notes": ["The interpolation misses further points near the edges by about 14 meV, which is more than our check allows. So the figures are only a guide, and aren't counted as this crystal's values.", "The undoped crystal's own electrons and holes change the coefficient by 10 μV/K or more up to 10¹⁸ per cm³ at 600 K and up to 10¹⁹ at 900 K, and the second set's often at heavier doping and lower temperature too. Those values hang on the gap, and on giving electrons and holes the same relaxation time. r²SCAN usually makes a gap too narrow.", "The bands have a gap of 0.30 eV, against a gap of 0.32 eV without spin–orbit coupling.", "Within 0.3 eV of their top, the valence bands have maxima at a point near k = (0.42, 0, −0.4) (2 valleys), at Γ (one valley, 0.13 eV lower), at a point near k = (0.25, 0.5, −0.48) (2 valleys, 0.16 eV lower), at Γ (one valley, 0.18 eV lower) and further off at other points. Here k is in the reciprocal axes of the conventional cell. Valleys with a barrier of under 15 meV between them count as one.", "The highest power factor is sought among the dopings of 10¹⁷ to 10²¹ per cm³ that give the coefficient the carriers' own sign, and leave the Fermi level within 0.5 eV of the gap. At 300 K its coefficient is under 100 μV/K in size, so the carriers' own conduction of heat would leave a poor thermoelectric.", "The remaining notes are on the crystal's structure and ground state.", "In r²SCAN+rVV10, a gap as narrow as this crystal's is often half the real one, or less."]}, "run_times": {"this_property": ["r²SCAN single point, 2 runs (16 atoms): 7 s (24 k-points) and 43 s (120 k-points) on 4 vCPUs.", "r²SCAN single point with band energies, 3 runs (16 atoms, 60 k-points): from 15 s (bands at 120 k-points) to 60 s (bands at 101 k-points) on 16 vCPUs, summing to 1.9 min.", "r²SCAN single point with band energies (16 atoms, 60 k-points, bands at 55 k-points): 3 s on one H100 GPU.", "r²SCAN single point with band energies (16 atoms, 60 k-points, bands at 25 k-points): 30 s on 4 vCPUs (Intel Xeon 6975P-C).", "r²SCAN+SOC single point with band energies, 7 runs (16 atoms, 48 k-points): from 79 s (bands at 40 k-points) to 2.3 min (bands at 128 k-points) on 16 vCPUs (AMD EPYC), summing to 14 min.", "BoltzTraP2, band interpolation and Boltzmann transport (16 atoms, 16 bands, 795 irreducible k-points): 32 s on 4 vCPUs (AMD EPYC).", "BoltzTraP2, band interpolation and search for valleys (16 atoms, 16 bands, 795 irreducible k-points): 26 s on 4 vCPUs (AMD EPYC).", "Together these used 4.4 vCPU-hours and 3 s of an H100."]}}